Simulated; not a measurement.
{"material": "amorphous SiO₂/largely crystalline HfO₂ with an oxide layer of 75% La and 25% Tl", "family": "dipole layers between amorphous silica and largely crystalline hafnia", "design": {"dopant": "Tl", "codopant": "La", "share": 75}, "added_cations_1e14_per_cm2": {"La": 5.44, "Tl": 1.81}, "method": "Learned potentials made this structure. NEP89 quenched the two films, and PET-MAD relaxed them, and then, with every mass set to 25 u, melted the middle of the stack at 5000 K, held it at 3200 K for 4.5 ps, cooled it to 1400 K in 9 ps and then to 100 K, and relaxed it. r²SCAN at 500 eV (PAW, Γ point, dipole correction) then relaxed it for up to 12 steps, towards 0.12 eV/Å. Atoms tagged 0 stayed where the potentials put them, and those tagged 2 moved as one body. The undoped stacks' and crystalline oxides' values were calculated beforehand in the DFT code, with the same PAW files. A threshold shift is the vacuum step of a blank, which is the same stack with a layer of HfO₂, less this stack's.", "check_against_measurements": "This method missed its check: for six elements, differences between mean shifts were 0.32 V off, where 0.25 was allowed and predicting no change gives 0.44. That supports a large change's direction, and not its size. The other quantities are unchecked. No measured shift was compared for Tl.", "limits": "There is no silicon channel, gate metal or fixed charge, and the layer was put at the interface by hand. The potentials have no explicit long-range electrostatics. PET-MAD's energies favour large dipoles more than r²SCAN's do, so it probably exaggerates differences between layers. The slab's free faces can set its gap. The melt's height is fixed by an assumed volume for each oxide, which the added thickness mostly repeats.", "note": "This is one small glass. Its step scatters from glass to glass by 0.6 to 1.2 V, depending on the layer, so only the mean of many is a prediction. A state's shares are as the DFT code divides it among the atoms, and another division would give other shares.", "zero_of_the_shifts": "The blank only adds HfO₂ to HfO₂, which should shift nothing, yet its vacuum step lies 0.26 ± 0.05 V from that of the stack with no layer, for an unknown cause. So the zero of these shifts is unsure by about that much, and those from the blank were mostly more negative than the measured ones.", "threshold_shift_of_all_cells_V": {"mean": -0.825, "standard_error": 0.069, "cells": 127, "mean_from_the_stack_with_no_layer": -0.556}, "r2SCAN": {"vacuum_step_hafnia_less_silica_eV": 0.4, "slab_gap_eV": 3.596, "highest_filled_state_shares": {"O": 0.95, "Si": 0.0, "Hf": 0.04, "Tl": 0.0, "La": 0.01}, "lowest_empty_state_shares": {"O": 0.43, "Si": 0.05, "Hf": 0.01, "Tl": 0.37, "La": 0.14}, "threshold_shift_V": -1.989, "largest_force_left_eV_per_angstrom": 0.077, "dopants": {"La": {"effective_coordination_number": 5.05, "oxygen_bond_angstrom": 2.384, "share_of_its_oxygens_on_Si": 0.4, "share_of_its_oxygens_on_Hf": 0.68}, "Tl": {"effective_coordination_number": 1.87, "oxygen_bond_angstrom": 2.415, "share_of_its_oxygens_on_Si": 0.33, "share_of_its_oxygens_on_Hf": 0.67}}, "Si_O_Si_bridges": 43, "oxygens_on_one_Si": 10, "O_O_bonds": 0}, "structure_from_the_learned_potentials": {"cell_angstrom": [10.5, 10.5, 29.0], "elements": "O Si O O Si O O O O O O O Si Si O O Si Si O O Si O O O O O O Si Si O Si Si O Si Si Si O Si O O O Si Si O O O O O Si Si O O Si Si O O O O O O Si O O O O Si O O O O Si O O O O Hf O O Hf O O O O O O O Hf O O O O O O Hf O O O O Hf O O O Hf Hf O O Hf Hf O O O O O O O O Hf O Hf O Hf Hf O Hf O Hf O Hf O Hf Hf O Hf O O Hf O Hf Hf O O Hf O Hf O Tl O La Tl O La O La O O O La O La O La O", "tags": "111010100010011100000100100111111011000101011111000100100001010010110010122222112211112221212122112212111122211111121222122221212111212122211211111111111111111111", "positions_angstrom": [[1.913, 5.522, 9.626], [1.835, 6.598, 10.846], [0.078, 1.318, 10.008], [10.174, 3.996, 5.025], [5.387, 10.321, 11.023], [6.128, 1.006, 5.503], [5.74, 1.175, 10.078], [4.032, 7.667, 8.126], [0.287, 7.834, 7.341], [8.171, 8.088, 7.69], [4.985, 0.57, 12.383], [9.475, 1.37, 5.416], [5.433, 10.312, 6.397], [2.989, 4.364, 9.279], [0.346, 6.689, 11.467], [9.605, 9.202, 9.669], [9.619, 8.668, 8.09], [2.504, 10.096, 6.658], [2.319, 4.42, 5.403], [2.261, 8.677, 5.856], [0.765, 8.012, 5.796], [6.943, 6.967, 9.747], [1.303, 0.606, 6.286], [10.314, 9.224, 5.185], [6.463, 9.096, 11.258], [5.412, 8.695, 6.079], [7.575, 3.194, 5.327], [8.636, 0.358, 13.281], [9.4, 6.652, 15.464], [4.289, 4.672, 10.223], [6.794, 7.5, 11.267], [9.296, 0.296, 10.105], [10.174, 3.941, 9.595], [4.936, 7.294, 6.822], [4.422, 5.359, 11.752], [0.64, 2.82, 10.325], [6.409, 2.52, 7.629], [6.594, 1.3, 8.69], [6.242, 6.45, 7.269], [2.206, 2.966, 9.723], [8.523, 5.543, 8.248], [9.555, 6.428, 12.458], [10.264, 0.127, 6.07], [8.115, 1.068, 9.244], [9.748, 9.997, 14.108], [2.315, 8.698, 15.114], [7.92, 7.257, 15.53], [5.606, 6.514, 11.834], [9.132, 2.937, 5.733], [0.816, 5.0, 5.657], [6.099, 10.469, 7.88], [2.22, 7.988, 10.122], [6.217, 2.586, 6.004], [9.75, 4.507, 8.122], [2.964, 6.146, 11.956], [9.269, 3.171, 7.337], [0.504, 5.069, 7.255], [4.152, 6.164, 5.945], [0.719, 6.55, 5.093], [4.23, 9.546, 10.187], [3.755, 4.588, 6.176], [4.654, 4.117, 12.724], [2.544, 9.824, 8.251], [3.454, 4.271, 7.74], [10.076, 6.87, 13.937], [7.463, 6.754, 8.262], [8.595, 1.966, 13.663], [8.831, 0.227, 11.663], [3.888, 0.28, 6.256], [4.923, 3.544, 5.677], [3.294, 8.725, 9.171], [9.679, 10.195, 7.532], [1.434, 4.202, 19.773], [2.795, 2.48, 21.955], [0.069, 2.471, 22.15], [4.199, 7.721, 22.445], [2.827, 0.722, 23.906], [8.079, 0.723, 23.907], [5.259, 7.68, 18.799], [9.226, 9.539, 18.239], [0.063, 5.968, 22.154], [8.073, 4.222, 23.921], [9.121, 6.271, 18.324], [6.092, 0.711, 16.495], [1.485, 0.772, 20.137], [3.896, 4.233, 20.265], [9.446, 4.218, 22.446], [2.823, 4.22, 23.916], [0.388, 0.716, 23.965], [8.734, 4.202, 20.136], [2.787, 5.965, 21.958], [3.774, 6.464, 18.005], [8.036, 5.966, 21.96], [5.31, 0.769, 18.414], [8.046, 2.482, 21.96], [0.07, 9.466, 22.146], [6.632, 9.067, 18.104], [3.79, 2.149, 17.926], [1.537, 2.47, 23.538], [8.076, 7.719, 23.911], [9.264, 7.791, 20.295], [5.635, 7.726, 23.975], [0.075, 0.674, 18.721], [7.86, 9.4, 19.832], [6.693, 7.784, 20.292], [6.321, 2.666, 18.68], [4.199, 4.222, 22.445], [6.788, 2.474, 23.542], [5.316, 9.47, 22.154], [4.113, 9.481, 18.405], [1.501, 7.728, 20.027], [10.412, 7.598, 16.368], [1.028, 1.392, 15.385], [1.254, 9.528, 18.236], [4.01, 0.824, 20.248], [0.385, 7.719, 23.97], [1.234, 10.146, 14.406], [5.639, 0.722, 23.968], [9.451, 7.717, 22.442], [5.632, 4.222, 23.974], [2.51, 2.413, 16.291], [4.205, 0.724, 22.442], [2.824, 7.719, 23.913], [6.783, 5.971, 23.546], [5.32, 2.475, 22.152], [7.884, 2.306, 19.786], [5.312, 5.974, 22.159], [0.037, 7.788, 18.573], [2.794, 9.469, 21.957], [7.887, 6.11, 19.85], [2.622, 5.92, 19.739], [3.978, 7.687, 20.348], [1.536, 9.466, 23.538], [1.288, 2.21, 18.019], [8.046, 9.469, 21.958], [2.642, 9.512, 19.819], [0.382, 4.218, 23.972], [9.456, 0.718, 22.44], [6.786, 9.471, 23.54], [6.332, 5.897, 18.65], [9.243, 0.647, 20.326], [1.532, 5.966, 23.542], [6.711, 0.543, 19.898], [2.709, 2.546, 19.775], [8.227, 7.27, 11.995], [5.63, 4.335, 17.123], [1.81, 4.164, 15.814], [10.324, 4.239, 18.016], [7.494, 3.72, 11.251], [7.254, 10.315, 13.945], [3.151, 2.084, 12.359], [9.136, 2.114, 18.217], [7.886, 9.406, 16.156], [9.561, 5.042, 15.727], [1.262, 6.171, 18.09], [0.852, 3.055, 11.909], [5.97, 1.682, 14.507], [1.924, 0.298, 12.768], [2.278, 6.738, 16.099], [9.176, 4.865, 12.552], [10.327, 3.485, 14.099], [3.702, 1.988, 14.716]]}, "structure_after_r2SCAN": {"cell_angstrom": [10.5, 10.5, 29.0], "elements": "O Si O O Si O O O O O O O Si Si O O Si Si O O Si O O O O O O Si Si O Si Si O Si Si Si O Si O O O Si Si O O O O O Si Si O O Si Si O O O O O O Si O O O O Si O O O O Si O O O O Hf O O Hf O O O O O O O Hf O O O O O O Hf O O O O Hf O O O Hf Hf O O Hf Hf O O O O O O O O Hf O Hf O Hf Hf O Hf O Hf O Hf O Hf Hf O Hf O O Hf O Hf Hf O O Hf O Hf O Tl O La Tl O La O La O O O La O La O La O", "tags": "111010100010011100000100100111111011000101011111000100100001010010110010122222112211112221212122112212111122211111121222122221212111212122211211111111111111111111", "positions_angstrom": [[1.913, 5.542, 9.561], [1.814, 6.602, 10.791], [0.094, 1.326, 9.91], [10.174, 3.996, 5.025], [5.363, 10.336, 11.005], [6.128, 1.006, 5.503], [5.754, 1.186, 10.072], [4.032, 7.667, 8.126], [0.287, 7.834, 7.341], [8.171, 8.088, 7.69], [4.892, 0.583, 12.33], [9.475, 1.37, 5.416], [5.433, 10.312, 6.397], [2.983, 4.374, 9.268], [0.294, 6.705, 11.304], [9.624, 9.208, 9.656], [9.619, 8.668, 8.09], [2.504, 10.096, 6.658], [2.319, 4.42, 5.403], [2.261, 8.677, 5.856], [0.765, 8.012, 5.796], [6.905, 6.977, 9.726], [1.303, 0.606, 6.286], [10.314, 9.224, 5.185], [6.434, 9.118, 11.232], [5.412, 8.695, 6.079], [7.575, 3.194, 5.327], [8.565, 0.465, 13.164], [9.324, 6.769, 15.262], [4.279, 4.681, 10.205], [6.75, 7.526, 11.24], [9.311, 0.313, 10.036], [10.166, 3.953, 9.585], [4.936, 7.294, 6.822], [4.398, 5.37, 11.733], [0.632, 2.82, 10.276], [6.409, 2.52, 7.629], [6.594, 1.3, 8.69], [6.242, 6.45, 7.269], [2.194, 2.977, 9.676], [8.523, 5.543, 8.248], [9.524, 6.468, 12.322], [10.264, 0.127, 6.07], [8.128, 1.068, 9.169], [9.654, 10.104, 14.01], [2.305, 8.746, 14.876], [7.833, 7.333, 15.204], [5.553, 6.551, 11.803], [9.132, 2.937, 5.733], [0.816, 5.0, 5.657], [6.099, 10.469, 7.88], [2.232, 8.0, 10.116], [6.217, 2.586, 6.004], [9.75, 4.507, 8.122], [2.914, 6.117, 11.916], [9.269, 3.171, 7.337], [0.504, 5.069, 7.255], [4.152, 6.164, 5.945], [0.719, 6.55, 5.093], [4.233, 9.57, 10.14], [3.755, 4.588, 6.176], [4.656, 4.137, 12.703], [2.544, 9.824, 8.251], [3.454, 4.271, 7.74], [10.102, 6.906, 13.77], [7.463, 6.754, 8.262], [8.518, 2.077, 13.496], [8.804, 0.294, 11.566], [3.888, 0.28, 6.256], [4.923, 3.544, 5.677], [3.296, 8.728, 9.164], [9.679, 10.195, 7.532], [1.318, 4.383, 19.564], [2.683, 2.66, 21.682], [-0.043, 2.652, 21.877], [4.087, 7.901, 22.172], [2.715, 0.903, 23.633], [7.967, 0.904, 23.634], [5.157, 7.841, 18.553], [9.125, 9.722, 17.968], [-0.049, 6.148, 21.881], [7.961, 4.403, 23.648], [9.002, 6.47, 18.054], [6.035, 0.867, 16.311], [1.366, 0.948, 19.878], [3.788, 4.411, 19.98], [9.334, 4.399, 22.173], [2.711, 4.4, 23.643], [0.276, 0.897, 23.692], [8.616, 4.38, 19.849], [2.674, 6.146, 21.685], [3.686, 6.599, 17.736], [7.924, 6.146, 21.687], [5.198, 0.95, 18.201], [7.934, 2.662, 21.687], [-0.042, 9.647, 21.874], [6.54, 9.196, 17.854], [3.685, 2.32, 17.693], [1.425, 2.651, 23.265], [7.964, 7.899, 23.638], [9.158, 7.977, 20.02], [5.522, 7.906, 23.702], [-0.036, 0.855, 18.461], [7.756, 9.566, 19.57], [6.573, 7.957, 20.044], [6.183, 2.859, 18.468], [4.087, 4.403, 22.172], [6.676, 2.654, 23.269], [5.203, 9.651, 21.881], [4.017, 9.657, 18.157], [1.391, 7.912, 19.751], [10.287, 7.788, 16.126], [0.975, 1.446, 15.207], [1.153, 9.722, 17.964], [3.896, 1.002, 19.987], [0.272, 7.9, 23.697], [1.154, 10.178, 14.264], [5.527, 0.903, 23.695], [9.339, 7.897, 22.17], [5.52, 4.403, 23.701], [2.416, 2.532, 16.089], [4.093, 0.904, 22.169], [2.712, 7.899, 23.64], [6.671, 6.152, 23.273], [5.208, 2.655, 21.88], [7.766, 2.477, 19.528], [5.2, 6.154, 21.886], [-0.06, 7.969, 18.305], [2.681, 9.65, 21.684], [7.776, 6.295, 19.584], [2.514, 6.092, 19.485], [3.858, 7.849, 20.073], [1.424, 9.647, 23.265], [1.173, 2.411, 17.78], [7.933, 9.65, 21.685], [2.53, 9.692, 19.55], [0.27, 4.398, 23.699], [9.344, 0.899, 22.167], [6.674, 9.651, 23.267], [6.23, 6.068, 18.382], [9.133, 0.822, 20.052], [1.42, 6.147, 23.269], [6.607, 0.709, 19.64], [2.59, 2.729, 19.536], [8.198, 7.33, 11.929], [5.499, 4.493, 16.906], [1.718, 4.255, 15.496], [10.194, 4.411, 17.856], [7.469, 3.702, 11.196], [7.164, 10.438, 13.768], [3.074, 2.068, 12.28], [9.005, 2.282, 17.946], [7.783, 9.464, 15.93], [9.476, 5.17, 15.563], [1.159, 6.328, 17.835], [0.818, 3.062, 11.849], [5.91, 1.837, 14.366], [1.8, 0.292, 12.599], [2.229, 6.769, 15.84], [9.125, 4.915, 12.399], [10.258, 3.584, 14.0], [3.624, 2.03, 14.558]]}, "run_times": ["melt and quench of 2 cells with the learned potential PET-MAD, 64 runs (162 atoms): 4,202 to 8,250 s each on 4 vCPUs (AMD EPYC).", "r²SCAN relaxation, 127 runs (162 atoms): 141 to 1,299 s each on 16 vCPUs (AMD EPYC, Intel Xeon).", "HSE06 single point, 4 runs (162 atoms): 503 to 770 s each on 16 vCPUs (AMD EPYC, Intel Xeon)."]}